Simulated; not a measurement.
{"formula": "SrAl2O4", "space_group": "P2_1", "property": "an insulator's band gap by Slater's half-occupation idea, a semilocal stand-in for GW", "method": {"name": "the DFT-1/2 method, starting from the crystal as relaxed in r²SCAN", "program": "VASP 6.6.1; Quantum ESPRESSO 7.5 for the free atoms' tabulated potentials", "run_in": "PBEsol-1/2", "in_general": "Ferreira, Marques and Teles's method (2008) adds to PBEsol the change in an atom's potential on losing half an electron, cut off to give the widest gap. It is self-consistent, without spin–orbit coupling. Against Tran and Blaha's measured gaps (2017), ours average 0.3 eV too wide for 32 semiconductors (at worst 1.0), and too narrow for five wide-gap oxides (0.5), seven wide-gap halides (1.0), and copper(I) oxide and halides (0.9). Quantum ESPRESSO's atomic code gives that change in the potential, and VASP the levels. Our own scripts trim the change, add it to the PAW data, choose the shells and radii, and find the band edges.", "caveats": ["Its base functional and its rule for d shells were kept here partly because the alternatives overshot measured gaps further, and this crystal may have been among those compared."]}, "structure": {"cell": {"a": 5.164, "b": 8.808, "c": 8.445, "beta": 93.5}, "sites": [["Sr", "2a", 0.199, 0, 0.0303], ["Sr", "2a", 0.2516, 0.9929, 0.4898], ["Al", "2a", 0.2, 0.323, 0.32], ["Al", "2a", 0.2222, 0.3247, 0.7082], ["Al", "2a", 0.2713, 0.6547, 0.2], ["Al", "2a", 0.2883, 0.662, 0.8099], ["O", "2a", 0.0623, 0.1985, 0.8287], ["O", "2a", 0.0979, 0.8276, 0.7941], ["O", "2a", 0.1016, 0.5093, 0.7322], ["O", "2a", 0.1181, 0.275, 0.5131], ["O", "2a", 0.3439, 0.5027, 0.3282], ["O", "2a", 0.3541, 0.6064, 0.0082], ["O", "2a", 0.4083, 0.1769, 0.2687], ["O", "2a", 0.4369, 0.8218, 0.2639]], "relaxed_in": "r²SCAN", "starting_structure": "a measured one from the Crystallography Open Database"}, "values": {"band_gap_in_PBEsol-1/2_in_eV": 7.11, "excess_of_the_least_direct_gap_over_the_band_gap_in_PBEsol-1/2_in_eV": 0.06}, "notes_on_the_results": {"notes": ["Band gap in PBEsol-1/2, by VASP, on the structure that r²SCAN gave: 7.11 eV, indirect, from the zone-boundary point k = (0.5, 0, 0) to Γ. The least direct gap is 7.17 eV, at Γ. Here k is in the reciprocal axes of the conventional cell.", "In plain PBEsol, the valence top's projection on the atoms' orbitals is 98% O p. Half an electron was taken from O 2p.", "The radius was scanned on a coarser k-mesh, where plain PBEsol gives a gap of 4.20 eV. With O 2p's potential cut off at 1.24, 1.45 and 1.70 Å, the gap is 6.64, 7.07 and 6.97 eV, so 1.52 Å was taken, at the peak of a curve through those.", "With the correction, the projection is 99% O p at the valence top, and 56% Sr s, 28% O s and 13% Al s at the conduction bottom. Only 55% of the bottom projects on the atoms' orbitals, so much of it lies outside their spheres, which those shares don't show.", "Band gap in r²SCAN itself, by our DFT code in the ground state: 4.92 eV, indirect, from the zone-boundary point k = (0.5, 0, 0) to Γ."]}, "run_times": {"this_calculation": ["VASP, PBEsol-1/2 ground state and band-edge search, with the coarser runs that choose the correction (28 atoms, 24 k-points): 7.7 min on 16 vCPUs (AMD EPYC)."]}}